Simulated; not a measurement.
{"formula": "La6NiIr3", "space_group": "P2_1/m", "property": "relaxed structure and formation energy", "method": {"name": "r²SCAN", "program": "our DFT code", "known_error": "On alloys and other crystals with few anions or none in our tests, it missed measured formation enthalpies by 0.05 eV per atom and volumes by 1.5% on average. Its competing phases and elements may have used any of our builds. Put on one zero, their energies agreed within 0.13 meV per atom in nine of ten, but about one magnetic run in fifty ended in another state."}, "notes": ["The values with spin–orbit coupling rest on a further run, with no atom moved. All the others leave it out. In our tests on six compounds, our DFT code and VASP differed by 0.01 eV per atom on average in the coupling's effect on the formation energy.", "The hull is built from a list of measured and predicted phases of these elements, in the same method. Most of those were relaxed by a learned potential and then loosely by DFT, which in a few left the potential's cell as it was.", "In our tests the cohesive energies of 22 transition metals missed by 0.4 eV per atom on average, and a compound carries its elements' errors in proportion.", "The states at the Fermi level are averaged over about 0.1 eV.", "A label such as La1 counts that element's sites, in the structure's order.", "The formation energy is relative to double hcp La, ferromagnetic fcc Ni and fcc Ir.", "Our list of phases has no other structure of this formula, so none was compared."], "structure": {"cell": {"a": 12.123, "b": 4.204, "c": 12.14, "beta": 110.58}, "sites": [["La", "2e", 0.0566, 0.25, 0.4022], ["La", "2e", 0.1002, 0.25, 0.9406], ["La", "2e", 0.3983, 0.25, 0.5541], ["La", "2e", 0.5693, 0.25, 0.9037], ["La", "2e", 0.7264, 0.25, 0.2413], ["La", "2e", 0.7624, 0.25, 0.7295], ["Ir", "2e", 0.0643, 0.25, 0.1703], ["Ir", "2e", 0.3385, 0.25, 0.9216], ["Ir", "2e", 0.7877, 0.25, 0.4944], ["Ni", "2e", 0.4466, 0.25, 0.3143]], "relaxed_in": "r²SCAN", "before_relaxation": {"source": "a guess, made by putting other elements into a known structure and scaling its cell", "space_group": "P2_1/m", "cell": {"a": 12.098, "b": 4.217, "c": 12.129, "beta": 109.71}, "sites": [["La", "2e", 0.0474, 0.25, 0.3974], ["La", "2e", 0.1037, 0.25, 0.9422], ["La", "2e", 0.3888, 0.25, 0.5469], ["La", "2e", 0.5693, 0.25, 0.9016], ["La", "2e", 0.7203, 0.25, 0.2404], ["La", "2e", 0.7679, 0.25, 0.7319], ["Ir", "2e", 0.0604, 0.25, 0.1682], ["Ir", "2e", 0.3408, 0.25, 0.9222], ["Ir", "2e", 0.7966, 0.25, 0.4968], ["Ni", "2e", 0.4438, 0.25, 0.3098]]}}, "values": {"formation_energy_eV_per_atom": -0.6, "energy_above_hull_meV_per_atom": 41, "cohesive_energy_eV_per_atom": 5.56, "band_gap_eV": 0.0, "states_at_fermi_level_per_eV_per_atom": 0.66, "unenhanced_sommerfeld_coefficient_mJ_per_K2_per_mol_of_atoms": 1.56, "density_g_per_cm3": 8.42, "volume_Å3_per_atom": 28.96, "magnetic_order": "none", "formation_energy_with_spin_orbit_eV_per_atom": -0.574, "band_gap_with_spin_orbit_eV": 0.0, "states_at_fermi_level_with_spin_orbit_per_eV_per_atom": 0.67, "dimensions_of_bonding": 3, "is_polar": false, "nearest_neighbours_Å": {"La–Ir": 2.8, "La–Ni": 2.9}, "neighbours": {"La1": "3 Ir (2 at 2.81 and 1 at 2.85 Å) and 6 La at 3.77 to 3.90 Å [1 more Ir at 3.80 Å]", "La2": "4 Ir (2 at 2.88, 1 at 2.97 and 1 at 2.98 Å) and 2 La at 3.86 Å", "La3": "3 Ni (2 at 2.90 and 1 at 3.17 Å), 2 Ir at 2.99 Å and 8 La at 3.81 to 4.02 Å", "La4": "3 Ir (1 at 2.88 and 2 at 2.92 Å), 2 Ni at 3.33 Å and 7 La at 3.66 to 4.02 Å", "La5": "3 Ir (2 at 2.80 and 1 at 2.90 Å), 6 La at 3.79 to 3.99 Å and 1 Ni at 3.80 Å", "La6": "3 Ir (2 at 2.92 and 1 at 2.98 Å), 2 Ni at 3.19 Å and 6 La at 3.66 to 4.00 Å", "Ir1 and Ir2": "6 La at 2.80 to 2.98 Å [octahedron, angles 82 to 102°]", "Ir3": "6 La at 2.81 to 2.99 Å [octahedron, angles 81 to 111°]", "Ni": "7 La at 2.90 to 3.33 Å"}, "shortest_distances_of_other_pairs_Å": {"Ir–Ni": 3.94}, "lowest_mixture_of_other_formulas": [{"formula": "La2Ir", "space_group": "Pnma", "share_of_atoms": 0.506, "formation_energy_eV_per_atom": -0.685, "structure_is_from": "Alexandria"}, {"formula": "La5Ir3", "space_group": "P4/ncc", "share_of_atoms": 0.35, "formation_energy_eV_per_atom": -0.729, "structure_is_from": "the Materials Project"}, {"formula": "La7Ni16", "space_group": "I-42m", "share_of_atoms": 0.144, "formation_energy_eV_per_atom": -0.278, "structure_is_from": "the Materials Project"}], "energy_above_that_mixture_meV_per_atom": 41}, "notes_on_the_results": {"notes": ["DFT reaches this structure both by itself and after a learned potential has taken the relaxation's first steps. No distortion of lower symmetry was looked for, except any that an order of spins or orbitals brings, so the crystal may be unstable against one.", "No lower state came from starting with parallel or opposed spins."]}, "run_times": {"relaxation_and_ground_state": ["The learned potential PET-OMat, first guess at the structure, which DFT may not use (20 atoms): 11 s on 4 vCPUs (AMD EPYC).", "Our DFT code, r²SCAN single point, 2 runs (20 atoms, 18 k-points, spin-polarised): 84 s to 1.9 min each on 4 vCPUs (Intel Xeon).", "Our DFT code, r²SCAN single point, 14 runs (20 atoms): from 15 s to 67 s (both of those: 56 k-points, spin-polarised, light settings) on 16 vCPUs, summing to 9.2 min.", "Our DFT code, r²SCAN relaxation, 2 runs (20 atoms): 37 s (32 k-points, 6 steps) and 39 s (81 k-points, 7 steps) on 16 vCPUs.", "Our DFT code, r²SCAN single point with band energies (20 atoms, 84 k-points, bands at 148 k-points): 78 s on 16 vCPUs (Intel Xeon).", "Our DFT code, r²SCAN single point with density of states (20 atoms, 48 k-points, 384-point k-mesh for the density of states): 22 s on 16 vCPUs (AMD EPYC).", "Our DFT code, r²SCAN+SOC single point with density of states (20 atoms, 48 k-points, 384-point k-mesh for the density of states): 7.3 min on 16 vCPUs (Intel Xeon).", "Together these used 5.4 vCPU-hours."]}}